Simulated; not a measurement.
{"formula": "Ga11O15N", "space_group": "P1", "property": "Bader charges", "method": {"name": "r²SCAN, with Bader's analysis of the density", "program": "our DFT code", "known_error": "In our tests on over 100 crystals, our DFT code's and VASP's mean charges of an element differed by 0.01 e in the median, and by about 0.3 e at most, in perchlorates, where our DFT code's match a calculation with all the electrons."}, "notes": ["Sites are numbered by element in the order of the structure's list, and are given only where an element's atoms differ by 0.05 e or more.", "A Bader charge is not an oxidation state: in a salt it's usually smaller, and in an alloy it also counts how the atoms share the space.", "Our own script averages the atoms' charges, and gives any maximum of the density on a bond between two like atoms of a non-metal or metalloid to those atoms.", "The remaining notes are on the crystal's structure and ground state.", "The gap in r²SCAN is typically 20 to 30% too narrow, by our tests."], "structure": {"cell": {"a": 5.799, "b": 5.888, "c": 8.178, "alpha": 89.82, "beta": 88.3, "gamma": 89.79}, "sites": [["Ga", "1a", 0, 0, 0], ["Ga", "1a", 0.0031, 0.5124, 0.0097], ["Ga", "1a", 0.2235, 0.2604, 0.265], ["Ga", "1a", 0.4579, 0.5108, 0.529], ["Ga", "1a", 0.4584, 0.9978, 0.528], ["Ga", "1a", 0.4789, 0.7591, 0.1445], ["Ga", "1a", 0.5001, 0.2485, 0.8815], ["Ga", "1a", 0.7308, 0.7517, 0.7646], ["Ga", "1a", 0.7352, 0.2613, 0.2641], ["Ga", "1a", 0.9576, 0.2548, 0.6477], ["Ga", "1a", 0.9806, 0.742, 0.3791], ["O", "1a", 0.22, 0.7603, 0.023], ["O", "1a", 0.2286, 0.248, 0.0151], ["O", "1a", 0.2348, 0.254, 0.5135], ["O", "1a", 0.2463, 0.7554, 0.4998], ["O", "1a", 0.4787, 0.0293, 0.2746], ["O", "1a", 0.4796, 0.4885, 0.2732], ["O", "1a", 0.4963, 0.9926, 0.7555], ["O", "1a", 0.4981, 0.5083, 0.7571], ["O", "1a", 0.7013, 0.2523, 0.5065], ["O", "1a", 0.7093, 0.753, 0.5185], ["O", "1a", 0.7468, 0.7575, 0.0095], ["O", "1a", 0.7498, 0.2424, 0.0222], ["O", "1a", 0.9631, 0.5088, 0.7776], ["O", "1a", 0.9632, 0.9948, 0.7703], ["O", "1a", 0.9795, 0.0164, 0.2553], ["N", "1a", 0.9797, 0.4801, 0.2496]], "relaxed_in": "r²SCAN", "starting_structure": "a calculated one from the Materials Project"}, "values": {"mean_charges_e": {"Ga": 1.96, "O": -1.33, "N": -1.65}, "charges_of_unlike_sites_e": {"Ga1": 2.01, "Ga2": 1.96, "Ga3": 1.94, "Ga4": 2.0, "Ga5": 2.01, "Ga6": 1.94, "Ga7": 1.94, "Ga8": 2.02, "Ga9": 1.96, "Ga10": 1.93, "Ga11": 1.87}, "mean_basin_volumes_Å3": {"Ga": 7.6, "O": 12.2, "N": 12.2}}, "ground_state": {"method": "r²SCAN", "program": "our DFT code", "energy_above_hull_meV_per_atom": 43, "magnetic_order": "none"}, "run_times": {"this_property": ["Our DFT code, r²SCAN single point with Bader charges (27 atoms, 150 k-points): 41 s on 16 vCPUs (AMD EPYC)."]}}